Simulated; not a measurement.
{"material": "amorphous Ag₁₈Te₈₂", "nominal_atomic_percent": {"Ag": 18.0, "Te": 82.0}, "how_its_cells_were_made": "The learned potential PET-MAD-S 1.6 cooled 6 melts of about 100 atoms (starting temperature 800 to 900 K) at 6.6 to 7.4 K/ps, under 1 GPa and with its pressure corrected to DFT's, to 45% of their starting temperature, and then to 300 K in a few ps. VASP, in r²SCAN+rVV10 without spin, then relaxed each glass's atoms and volume at 0 K. The melts were cooled under a load, which was chosen to bring six trial glasses near their measured densities. So fast a quench leaves more disorder than a real glass has, and the composition may really crystallise or unmix.", "cell": "Number 3 of 6. One cell's values scatter about the glass's.", "atoms_in_the_cell": {"Ag": 18, "Te": 82}, "structure": {"method": "A learned potential's quench, last relaxed in r²SCAN+rVV10 by our DFT code.", "cubic_cell_side_angstrom": 14.668, "positions_angstrom": {"Ag": [[7.52, 8.86, 5.64], [12.97, 12.61, 11.45], [8.28, 5.19, 13.6], [2.23, 11.18, 9.54], [10.69, 11.26, 3.67], [0.72, 8.6, 6.72], [6.02, 10.25, 11.25], [0.09, 12.39, 7.77], [6.4, 0.31, 6.03], [13.32, 1.92, 10.78], [1.16, 5.5, 12.72], [10.91, 8.76, 14.63], [2.46, 0.35, 9.41], [5.24, 9.08, 13.98], [6.02, 4.3, 3.82], [4.06, 2.83, 14.21], [7.66, 5.04, 8.18], [6.07, 11.85, 13.66]], "Te": [[3.48, 9.46, 11.87], [11.99, 5.7, 3.34], [14.14, 10.56, 9.81], [5.39, 1.83, 12.0], [4.65, 2.38, 5.73], [3.32, 1.35, 2.98], [0.85, 2.77, 12.29], [8.76, 2.65, 0.21], [9.77, 9.64, 8.25], [8.01, 7.22, 2.43], [11.56, 3.46, 7.46], [13.47, 5.15, 5.95], [11.18, 8.12, 4.45], [7.77, 12.8, 7.0], [4.0, 13.0, 8.31], [2.16, 11.64, 13.64], [1.0, 4.61, 8.54], [14.63, 6.0, 0.44], [8.93, 0.57, 4.33], [10.48, 4.84, 11.63], [7.32, 13.53, 10.32], [2.3, 12.99, 6.1], [4.99, 3.86, 8.13], [10.14, 6.22, 0.9], [11.47, 0.32, 11.97], [6.19, 2.43, 1.62], [12.75, 4.43, 9.74], [6.59, 4.47, 11.48], [8.78, 9.98, 1.55], [5.28, 8.32, 3.99], [6.79, 7.17, 9.8], [1.34, 1.83, 6.95], [2.73, 5.19, 5.07], [2.98, 2.89, 10.28], [0.4, 0.67, 14.21], [8.01, 0.68, 13.11], [6.83, 9.68, 8.53], [0.8, 7.04, 4.43], [9.75, 12.65, 0.15], [2.88, 11.25, 2.16], [0.36, 14.4, 3.58], [10.36, 3.02, 3.81], [12.14, 11.21, 13.91], [4.85, 13.58, 11.9], [8.14, 11.35, 4.6], [12.87, 9.7, 2.79], [8.81, 3.13, 10.04], [14.47, 10.76, 4.9], [8.51, 11.03, 12.24], [4.05, 5.79, 2.42], [12.81, 14.59, 5.28], [10.82, 8.18, 10.43], [14.31, 0.37, 8.67], [5.7, 10.75, 1.49], [12.8, 7.19, 13.31], [0.13, 9.52, 13.36], [3.15, 9.11, 7.92], [8.2, 4.25, 5.51], [5.97, 6.53, 0.15], [11.89, 2.91, 14.02], [3.67, 7.12, 10.04], [13.75, 12.94, 1.35], [0.8, 6.81, 10.37], [3.04, 0.09, 0.26], [3.36, 10.49, 4.92], [14.59, 2.78, 4.67], [9.12, 6.76, 6.46], [6.61, 1.25, 8.88], [1.39, 8.51, 1.02], [1.14, 13.06, 11.34], [2.27, 3.8, 1.43], [11.14, 13.8, 2.44], [4.94, 6.59, 6.15], [4.98, 13.78, 3.8], [10.05, 14.55, 7.09], [8.79, 8.26, 12.59], [12.3, 11.99, 6.18], [6.4, 14.19, 1.42], [4.1, 5.4, 12.89], [12.64, 2.5, 1.97], [12.83, 8.65, 8.11], [10.57, 13.26, 9.9]]}}, "density": {"method": "The volume that VASP's r²SCAN+rVV10 gave after the learned potential's quench.", "known_error": "It was about 4% under the measured density in 32 chalcogenide glasses and films.", "g_per_cm3": 6.53}, "thermal_conductivity": {"method": "Calculated by the harmonic theory of Allen and Feldman, in r²SCAN+rVV10 without spin, by our plane-wave PAW DFT code. That relaxed the cell's atoms again at its volume, to 0.003 eV/Å, and found its force constants by perturbation theory, at 420 eV and Γ. They were interpolated to 4×4×4 wavevectors. The long-ranged forces of the Born charges are left out in this cell, where the filled and empty levels at that k-point, which may be a defect's, lie within 0.5 eV, and the levels there are smeared by 0.05 eV. A mode's diffusivity sums its couplings to the others by the heat flux, and we gave that sum's delta function a Gaussian's standard deviation of 0.26 meV, which is four spacings of the lower half of the modes. The modes have Bose–Einstein statistics, and the structure is frozen at every temperature. Anharmonicity, the long free paths of sound waves, any electrons' heat and a film's interfaces are left out.", "known_error": "It usually reads low, and it failed its check on changes. For about 35 chalcogenide glasses and films at room temperature, it gave a median of about 0.75 of the measured value, and 0.6 to 1.15 for eight in ten. Most bulk selenides read about 0.7, as did Ge₂Sb₂Te₅, the best-measured film, while one laboratory's films and two Te-rich glasses mostly read high. It followed the changes among bulk Ge–Ga–Se glasses, but among like tellurides it did worse than assuming none. Other temperatures are unchecked, and many such glasses soften or crystallise below 600 K.", "at_300_k_w_per_m_k": 0.187, "along_x_y_and_z_at_300_k_w_per_m_k": [0.186, 0.168, 0.207], "by_temperature_w_per_m_k": {"100 K": 0.176, "150 K": 0.183, "200 K": 0.185, "250 K": 0.186, "300 K": 0.187, "400 K": 0.188, "500 K": 0.188, "600 K": 0.188}}, "run_times": ["r²SCAN+rVV10 relaxation, perturbation theory and Allen–Feldman sums in our DFT code (100 atoms): 4,526 s on 16 vCPUs (AMD EPYC)."]}